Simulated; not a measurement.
{"formula": "Fe4RuAl5", "space_group": "P4/mmm", "property": "magnetic moments under pressure", "method": {"name": "r²SCAN, from cells of slightly less and more volume with the shape and atoms relaxed, at 0 K", "program": "dft", "known_error": "In our tests of r²SCAN on three strongly magnetic metals, the net moment's fall with pressure was within 12% of the measured one in two of them, but three times too small in YFe₂, and in 29 crystals whose d ln m/d ln V was 1 or more, another meta-GGA found no magnetic order in half, and typically differed by a factor of two in the rest."}, "notes": ["The remaining notes are on the crystal's structure and ground state.", "r²SCAN puts the magnetic metals Cr, Fe and Co too low in energy beside many of their compounds, so one that has been made can seem unstable, most of all where that element is among its competing phases.", "r²SCAN can give a metal moments that are too large, or that the real one lacks, and can choose the wrong order."], "caution": "The crystal's structure or ground state is in some doubt; see the notes after the results.", "values": {"log_moment_slope_with_log_volume": 1.35, "hydrostatic_bulk_modulus_GPa": 145}, "structure": {"cell": {"a": 3.053, "c": 13.634}, "sites": [["Fe", "2g", 0, 0, 0.2114], ["Fe", "2g", 0, 0, 0.3956], ["Ru", "1a", 0, 0, 0], ["Al", "1d", 0.5, 0.5, 0.5], ["Al", "2h", 0.5, 0.5, 0.1016], ["Al", "2h", 0.5, 0.5, 0.3023]], "relaxed_in": "r²SCAN", "starting_structure": "a calculated one from the Alexandria database"}, "ground_state": {"method": "r²SCAN", "program": "dft", "energy_above_hull_meV_per_atom": 80, "magnetic_order": "antiferromagnetic"}, "notes_on_the_results": {"notes": ["With 2% less and more volume (steps of 0.02 in ln V), and the shape and atoms relaxed, in the same magnetic order, the pressure changes by +3.03 and −2.76 GPa, which is a bulk modulus of 145 GPa. Each 1% of volume changes a by 0.37% and c by 0.25%.", "The integral of the spin density's size, which is 0.98 μB per atom, changes by −2.70% when squeezed and by +2.68% when stretched, so d ln m/d ln V is 1.35.", "The remaining notes are on the crystal's structure and ground state.", "The pattern of the opposed spins is in doubt, since the order that was lowest in rougher runs seems to lack a change of structure by which the ground state gained.", "In its magnetic order, a distortion strains the crystal by up to 2.7%, which is averaged out in the structure that is given."]}, "run_times": {"this_property": ["r²SCAN relaxation in a fixed cell, 6 runs (20 atoms, 378 k-points, spin-polarised): from 46 s (2 steps) to 1.7 min (3 steps) on 16 vCPUs (AMD EPYC), summing to 7.9 min."]}}